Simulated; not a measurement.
{"formula": "Y4As3Te", "space_group": "P6_3/mmc", "property": "optical response and colour of a metal", "method": {"name": "r²SCAN+rVV10", "program": "dft", "known_error": "In our tests on 21 metals, its reflectance near 633 nm missed the measured one by 4 percentage points in the median, but by 19 to 28 in copper, TiN and AuAl₂, and in an earlier test by 38 in VN."}, "notes": ["The spectrum is that of independent particles, without local fields or spin–orbit coupling. The free electrons' damping isn't calculated, but taken as 0.1 eV. The transitions between bands are smeared by 0.1 eV, and their lifetimes, which would smooth peaks and dips, are left out.", "A reflectance is a flat surface's at normal incidence, and the colour is that of its mirror reflection in daylight. They and ε are means over polarisations. The film is free-standing and has that mean ε, and the sunlight is AM1.5G. The sphere is far smaller than the wavelength, and a value for a range is a mean over photon energy.", "The lowest plasmon is taken as the first energy at which ε₁ rises through zero with an ε₂ under 2, or under 5 if that zero is sharp. The strongest peak of energy loss can lie far higher. Over 8 eV ε₁ often grazes zero, so the plasmon can be many eV wide, and another zero could have counted. Its energy hasn't been tested against measurement."], "caution": "The crystal's structure or ground state is in some doubt; see the notes after the results.", "values": {"unscreened_plasma_energy_of_free_electrons_eV": 2.81, "least_unscreened_plasma_energy_over_polarisations_eV": 1.2, "polarisation_of_plasmon_and_onset": "across c", "lowest_plasmon_eV": 16.3, "interband_onset_eV": 0.46, "reflectance_percent": {"450 nm": 36, "550 nm": 32, "633 nm": 30, "650 nm": 30}, "permittivity_at_633_nm": {"ε1": 8.7, "ε2": 6.0}, "interband_ε2": {"0.5 eV": 15, "0.75 eV": 28, "1 eV": 8.1, "1.25 eV": 2.5, "1.5 eV": 1.1, "2 eV": 5.7, "3 eV": 10, "5 eV": 9.4}, "colour_CIELAB": {"L*": 63, "a*": -2, "b*": -6, "C*": 6}, "sunlight_absorbed_by_an_opaque_piece_percent": 64, "daylight_through_a_10_nm_film_percent": 49, "width_of_hyperbolic_range_eV": 0.25, "absorption_of_a_small_sphere_in_water_um2_per_um3": {"400 to 700 nm": 9.5, "700 to 1350 nm": 9.9}, "mean_interband_ε2_from_800_to_2500_nm": 12}, "structure": {"cell": {"a": 4.15, "c": 27.417}, "sites": [["Y", "4e", 0, 0, 0.1755], ["Y", "4f", "1/3", "2/3", 0.0586], ["As", "2a", 0, 0, 0], ["As", "4f", "1/3", "2/3", 0.6209], ["Te", "2c", "1/3", "2/3", 0.25]], "relaxed_in": "r²SCAN+rVV10", "starting_structure": "a guess, made by putting other elements into another crystal's structure, and relaxing or resizing it with learned potentials"}, "ground_state": {"method": "r²SCAN+rVV10", "program": "dft", "energy_above_hull_meV_per_atom": 0, "magnetic_order": "none"}, "notes_on_the_results": {"notes": ["The free electrons' plasma energy is 2.81 eV (3.3 across c and 1.2 along c). The plasmon is given for light polarised across c, where the crystal conducts best. That polarisation's ε₁ first rises through zero at 1.17 eV, but with an ε₂ of 3.3 that is too damped to count as a plasmon. With such a loss a zero counts only if its width is under a fifth of its energy, and this one's width is 0.36 eV. The lowest zero that is sharp, or has little loss, is the plasmon at 16.30 eV. By axis, the lowest plasmons are: none under 8 eV (a zero at 1.17 eV is too damped) across c and 1.39 eV (a zero at 0.16 eV is too damped) along c.", "Up to 8 eV, the mean ε₂ of the transitions between bands has local peaks of 35 at 0.7 eV and 10 at 3.0 eV. For light polarised across c, the ε₂ of the transitions between bands first reaches 1 at 0.46 eV. A clear window, in which it stays under 1 just above the plasmon, is looked for only where the plasmon lies under 5 eV.", "Between 0.5 and 5 eV, a small sphere of it in water absorbs with its most prominent peak at 1.29 eV, where its cross-section for each volume is 19 μm² per μm³ and ε is −3.3 + 3.1i for the polarisation that absorbs most. By 5 eV that cross-section has risen further, to 40. The sphere's plasmon needs ε₁ near −3.5 and a small ε₂.", "From 0.3 eV, the lowest energy that is looked at, to 0.55 eV the crystal is hyperbolic: ε₁ is negative for one polarisation and positive for another, and in both larger in size than ε₂. The loss matters least at 0.40 eV, where ε is −49 + 17i across c and 57 + 13i along c. Its upper end is set by the positive ε₁, and just beyond it ε is 59 + 64i along c.", "The remaining notes are on the crystal's structure and ground state.", "Learned potentials relaxed some other structures of this formula and put them higher, and DFT didn't calculate them, so one may still be lower."]}, "run_times": {"this_property": ["r²SCAN+rVV10 single point with independent-particle optics (16 atoms, 242 k-points, 260 bands, k·p interpolation between the k-points): 69 s on 16 vCPUs (AMD EPYC)."]}}